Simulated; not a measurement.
{"material": "amorphous Al₀.₇Hf₀.₃O₁N₀.₄₃ on GaN", "family": "amorphous insulators on GaN and silicon carbide", "design": {"channel": "GaN", "host": "Al", "guest": "Hf", "share": 0.3, "nitrogen": 0.3}, "what": "one periodic stack of amorphous Al₀.₇Hf₀.₃O₁N₀.₄₃ and GaN(0001), with two interfaces", "formula": "Al37Ga120Hf16H18N145O59", "method": "Quenched from the melt with the learned potential PET-MAD, and partly relaxed in r²SCAN with the channel's inner planes held. The barriers use this stack's line-up, HSE06 edges for the channel, and dielectric-dependent PBE0 edges for the vibrating glass. The channel is two mirrored halves, whose backs are capped with hydrogen and face each other across a gap.", "check_against_measurements": {"summary": "Barriers for holes were compared with 18 photoemission values from three groups, mostly of simple oxides on GaN. A change of insulator within one group's values was 0.63 eV off, against 1.03 eV for predicting no change, but among the metal oxides alone it was hardly better than predicting no change. Barriers for electrons failed the same check (1.6 eV off, no better than no change), and oxynitrides, the interface's own dipole and the other properties are unchecked.", "properties": {"barrier for holes": {"bar": "missed, with an error in a change of 0.63 eV, where 0.5 was allowed and predicting no change gives 1.03", "least_change_taken_as_resolved": "0.65 eV"}}, "failed": {"barrier for electrons": "an error in a change of 1.63 eV, against a bar of 0.50 and 1.60 for predicting no change"}}, "known_limit": "Against 12 measured cases on GaN and SiC, ten of this method's conduction edges were within about 0.8 eV, as often high as low. MgO's was about 3 eV too low, and that of an oxide of Al and Ti 1.5 eV too high. So a change in the barrier for electrons between insulators was no better than predicting none.", "caveats": ["By our own rule, a cell is partly crystallised if its cations' strongest Bragg peak is over half a perfect crystal's. Glassy ones have 0.15 to 0.4 of it, and some lie between.", "The hybrid's gaps of these glasses can miss those of real films by about 2 eV either way. Silica's is 9.9 eV against a measured 8.9 (Afanas'ev and Stesmans, 2000), and MgO's barriers on GaN are 2.3 eV for holes and 0.1 for electrons, against a measured 1.2 and 2.8 (Supardan and colleagues, 2019)."], "against_photoemission": "This very pair wasn't compared. In the check's Al₂O₃ on GaN, the insulator's conduction edge over the channel's valence edge is 0.13 eV above the median of 3 series of measurements (whose values span 0.8 eV), and the barrier for holes is within 0.1 eV of the median of 2 series of measurements (whose values span 0.8 eV). Nitrogen moves the valence edge, and this design may miss by another amount.", "quench_ps": 13.8, "partly_crystallised": false, "strongest_bragg_peak_of_the_cations": 0.25, "barriers_ev": {"electrons": 1.278, "holes": 0.631}, "r2scan_gap_at_one_k_point_ev": 1.91, "largest_force_left_ev_angstrom": 0.066, "structure_from_learned_potential": {"lattice_angstrom": [[9.567, 5.524, 0.0], [-9.567, 5.524, 0.0], [0.0, 0.0, 46.07]], "sites_fractional": [["Ga", 0.0017, 0.5034, 0.609], ["Ga", 0.1692, 0.8395, 0.6086], ["Ga", 0.997, 0.9975, 0.6081], ["Ga", 0.1621, 0.3325, 0.6091], ["Ga", 0.332, 0.6667, 0.6119], ["Ga", 0.334, 0.1671, 0.6073], ["Ga", 0.5027, 0.5022, 0.6072], ["Ga", 0.6649, 0.83, 0.6092], ["Ga", 0.4953, 0.0014, 0.6103], ["Ga", 0.6682, 0.3349, 0.6066], ["Ga", 0.8324, 0.6685, 0.6087], ["Ga", 0.8277, 0.163, 0.6088], ["N", 0.1674, 0.6693, 0.5956], ["N", 0.3362, 0.0033, 0.5936], ["N", 0.1644, 0.1665, 0.5958], ["N", 0.332, 0.4991, 0.596], ["N", 0.4987, 0.8345, 0.5971], ["N", 0.5019, 0.3351, 0.5939], ["N", 0.6669, 0.6682, 0.5939], ["N", 0.8305, 0.999, 0.5949], ["N", 0.6634, 0.1658, 0.5952], ["N", 0.8346, 0.5015, 0.595], ["N", 0.9977, 0.8333, 0.5938], ["N", 0.9946, 0.3322, 0.5955], ["Ga", 0.1671, 0.6672, 0.5532], ["Ga", 0.334, 0.0001, 0.5521], ["Ga", 0.1661, 0.1664, 0.5528], ["Ga", 0.3331, 0.5005, 0.5532], ["Ga", 0.4996, 0.8335, 0.5537], ["Ga", 0.5002, 0.3336, 0.5519], ["Ga", 0.6673, 0.6674, 0.5521], ["Ga", 0.8328, 0.9995, 0.5526], ["Ga", 0.6658, 0.1659, 0.5526], ["Ga", 0.834, 0.5008, 0.5524], ["Ga", 0.9999, 0.8333, 0.5523], ["Ga", 0.999, 0.3333, 0.5528], ["N", 0.0, 0.5, 0.5388], ["N", 0.1667, 0.8333, 0.5388], ["N", 0.0, 0.0, 0.5388], ["N", 0.1667, 0.3333, 0.5388], ["N", 0.3333, 0.6667, 0.5388], ["N", 0.3333, 0.1667, 0.5388], ["N", 0.5, 0.5, 0.5388], ["N", 0.6667, 0.8333, 0.5388], ["N", 0.5, 0.0, 0.5388], ["N", 0.6667, 0.3333, 0.5388], ["N", 0.8333, 0.6667, 0.5388], ["N", 0.8333, 0.1667, 0.5388], ["Ga", 0.0, 0.5, 0.4963], ["Ga", 0.1667, 0.8333, 0.4963], ["Ga", 0.0, 0.0, 0.4963], ["Ga", 0.1667, 0.3333, 0.4963], ["Ga", 0.3333, 0.6667, 0.4963], ["Ga", 0.3333, 0.1667, 0.4963], ["Ga", 0.5, 0.5, 0.4963], ["Ga", 0.6667, 0.8333, 0.4963], ["Ga", 0.5, 0.0, 0.4963], ["Ga", 0.6667, 0.3333, 0.4963], ["Ga", 0.8333, 0.6667, 0.4963], ["Ga", 0.8333, 0.1667, 0.4963], ["N", 0.1667, 0.6667, 0.4824], ["N", 0.3333, 1.0, 0.4824], ["N", 0.1667, 0.1667, 0.4824], ["N", 0.3333, 0.5, 0.4824], ["N", 0.5, 0.8333, 0.4824], ["N", 0.5, 0.3333, 0.4824], ["N", 0.6667, 0.6667, 0.4824], ["N", 0.8333, 1.0, 0.4824], ["N", 0.6667, 0.1667, 0.4824], ["N", 0.8333, 0.5, 0.4824], ["N", 0.0, 0.8333, 0.4824], ["N", 1.0, 0.3333, 0.4824], ["Ga", 0.1667, 0.6667, 0.4399], ["Ga", 0.3333, 1.0, 0.4399], ["Ga", 0.1667, 0.1667, 0.4399], ["Ga", 0.3333, 0.5, 0.4399], ["Ga", 0.5, 0.8333, 0.4399], ["Ga", 0.5, 0.3333, 0.4399], ["Ga", 0.6667, 0.6667, 0.4399], ["Ga", 0.8333, 1.0, 0.4399], ["Ga", 0.6667, 0.1667, 0.4399], ["Ga", 0.8333, 0.5, 0.4399], ["Ga", 0.0, 0.8333, 0.4399], ["Ga", 1.0, 0.3333, 0.4399], ["N", 0.0, 0.5, 0.426], ["N", 0.1667, 0.8333, 0.426], ["N", 0.0, 0.0, 0.426], ["N", 0.1667, 0.3333, 0.426], ["N", 0.3333, 0.6667, 0.426], ["N", 0.3333, 0.1667, 0.426], ["N", 0.5, 0.5, 0.426], ["N", 0.6667, 0.8333, 0.426], ["N", 0.5, 0.0, 0.426], ["N", 0.6667, 0.3333, 0.426], ["N", 0.8333, 0.6667, 0.426], ["N", 0.8333, 0.1667, 0.426], ["Ga", 0.0, 0.5, 0.3835], ["Ga", 0.1667, 0.8333, 0.3835], ["Ga", 0.0, 0.0, 0.3835], ["Ga", 0.1667, 0.3333, 0.3835], ["Ga", 0.3333, 0.6667, 0.3835], ["Ga", 0.3333, 0.1667, 0.3835], ["Ga", 0.5, 0.5, 0.3835], ["Ga", 0.6667, 0.8333, 0.3835], ["Ga", 0.5, 0.0, 0.3835], ["Ga", 0.6667, 0.3333, 0.3835], ["Ga", 0.8333, 0.6667, 0.3835], ["Ga", 0.8333, 0.1667, 0.3835], ["N", 0.1667, 0.6667, 0.3696], ["N", 0.3333, 1.0, 0.3696], ["N", 0.1667, 0.1667, 0.3696], ["N", 0.3333, 0.5, 0.3696], ["N", 0.5, 0.8333, 0.3696], ["N", 0.5, 0.3333, 0.3696], ["N", 0.6667, 0.6667, 0.3696], ["N", 0.8333, 1.0, 0.3696], ["N", 0.6667, 0.1667, 0.3696], ["N", 0.8333, 0.5, 0.3696], ["N", 0.0, 0.8333, 0.3696], ["N", 1.0, 0.3333, 0.3696], ["H", 0.3333, 1.0, 0.3475], ["H", 0.1667, 0.1667, 0.3475], ["H", 0.3333, 0.5, 0.3475], ["H", 0.5, 0.8333, 0.3475], ["H", 0.6667, 0.6667, 0.3475], ["H", 0.6667, 0.1667, 0.3475], ["H", 0.8333, 0.5, 0.3475], ["H", 0.0, 0.8333, 0.3475], ["H", 1.0, 0.3333, 0.3475], ["Ga", 0.0085, 0.5053, 0.9984], ["Ga", 0.1799, 0.8364, 0.0001], ["Ga", 0.0023, 0.9981, 0.0005], ["Ga", 0.1637, 0.3307, 0.9964], ["Ga", 0.3359, 0.6653, 0.9977], ["Ga", 0.3336, 0.1676, 0.0031], ["Ga", 0.5008, 0.4977, 0.0038], ["Ga", 0.6706, 0.8349, 0.0004], ["Ga", 0.5073, 0.0077, 0.0013], ["Ga", 0.6674, 0.3348, 0.0013], ["Ga", 0.8397, 0.6636, 0.9999], ["Ga", 0.8361, 0.1782, 0.9993], ["N", 0.1764, 0.6713, 0.0144], ["N", 0.34, 0.0048, 0.0153], ["N", 0.1647, 0.1681, 0.0136], ["N", 0.3306, 0.4968, 0.0131], ["N", 0.503, 0.8348, 0.0129], ["N", 0.5016, 0.3333, 0.0159], ["N", 0.6728, 0.6681, 0.0137], ["N", 0.8358, 0.0051, 0.0122], ["N", 0.6691, 0.171, 0.0156], ["N", 0.8373, 0.4986, 0.0134], ["N", 0.0067, 0.8319, 0.0134], ["N", 0.0063, 0.3385, 0.0134], ["Ga", 0.1681, 0.6672, 0.0562], ["Ga", 0.3341, 1.0, 0.0571], ["Ga", 0.166, 0.1679, 0.0562], ["Ga", 0.331, 0.4993, 0.0558], ["Ga", 0.4995, 0.8328, 0.0559], ["Ga", 0.5006, 0.3331, 0.0576], ["Ga", 0.6683, 0.6674, 0.0566], ["Ga", 0.8337, 0.0015, 0.0558], ["Ga", 0.6672, 0.1673, 0.0571], ["Ga", 0.8347, 0.4998, 0.0561], ["Ga", 0.0014, 0.833, 0.0561], ["Ga", 0.0015, 0.3344, 0.0556], ["N", 0.0, 0.5, 0.0703], ["N", 0.1667, 0.8333, 0.0703], ["N", 0.0, 0.0, 0.0703], ["N", 0.1667, 0.3333, 0.0703], ["N", 0.3333, 0.6667, 0.0703], ["N", 0.3333, 0.1667, 0.0703], ["N", 0.5, 0.5, 0.0703], ["N", 0.6667, 0.8333, 0.0703], ["N", 0.5, 0.0, 0.0703], ["N", 0.6667, 0.3333, 0.0703], ["N", 0.8333, 0.6667, 0.0703], ["N", 0.8333, 0.1667, 0.0703], ["Ga", 0.0, 0.5, 0.1127], ["Ga", 0.1667, 0.8333, 0.1127], ["Ga", 0.0, 0.0, 0.1127], ["Ga", 0.1667, 0.3333, 0.1127], ["Ga", 0.3333, 0.6667, 0.1127], ["Ga", 0.3333, 0.1667, 0.1127], ["Ga", 0.5, 0.5, 0.1127], ["Ga", 0.6667, 0.8333, 0.1127], ["Ga", 0.5, 0.0, 0.1127], ["Ga", 0.6667, 0.3333, 0.1127], ["Ga", 0.8333, 0.6667, 0.1127], ["Ga", 0.8333, 0.1667, 0.1127], ["N", 0.1667, 0.6667, 0.1266], ["N", 0.3333, 1.0, 0.1266], ["N", 0.1667, 0.1667, 0.1266], ["N", 0.3333, 0.5, 0.1266], ["N", 0.5, 0.8333, 0.1266], ["N", 0.5, 0.3333, 0.1266], ["N", 0.6667, 0.6667, 0.1266], ["N", 0.8333, 1.0, 0.1266], ["N", 0.6667, 0.1667, 0.1266], ["N", 0.8333, 0.5, 0.1266], ["N", 0.0, 0.8333, 0.1266], ["N", 1.0, 0.3333, 0.1266], ["Ga", 0.1667, 0.6667, 0.1691], ["Ga", 0.3333, 1.0, 0.1691], ["Ga", 0.1667, 0.1667, 0.1691], ["Ga", 0.3333, 0.5, 0.1691], ["Ga", 0.5, 0.8333, 0.1691], ["Ga", 0.5, 0.3333, 0.1691], ["Ga", 0.6667, 0.6667, 0.1691], ["Ga", 0.8333, 1.0, 0.1691], ["Ga", 0.6667, 0.1667, 0.1691], ["Ga", 0.8333, 0.5, 0.1691], ["Ga", 0.0, 0.8333, 0.1691], ["Ga", 1.0, 0.3333, 0.1691], ["N", 0.0, 0.5, 0.183], ["N", 0.1667, 0.8333, 0.183], ["N", 0.0, 0.0, 0.183], ["N", 0.1667, 0.3333, 0.183], ["N", 0.3333, 0.6667, 0.183], ["N", 0.3333, 0.1667, 0.183], ["N", 0.5, 0.5, 0.183], ["N", 0.6667, 0.8333, 0.183], ["N", 0.5, 0.0, 0.183], ["N", 0.6667, 0.3333, 0.183], ["N", 0.8333, 0.6667, 0.183], ["N", 0.8333, 0.1667, 0.183], ["Ga", 0.0, 0.5, 0.2255], ["Ga", 0.1667, 0.8333, 0.2255], ["Ga", 0.0, 0.0, 0.2255], ["Ga", 0.1667, 0.3333, 0.2255], ["Ga", 0.3333, 0.6667, 0.2255], ["Ga", 0.3333, 0.1667, 0.2255], ["Ga", 0.5, 0.5, 0.2255], ["Ga", 0.6667, 0.8333, 0.2255], ["Ga", 0.5, 0.0, 0.2255], ["Ga", 0.6667, 0.3333, 0.2255], ["Ga", 0.8333, 0.6667, 0.2255], ["Ga", 0.8333, 0.1667, 0.2255], ["N", 0.1667, 0.6667, 0.2394], ["N", 0.3333, 1.0, 0.2394], ["N", 0.1667, 0.1667, 0.2394], ["N", 0.3333, 0.5, 0.2394], ["N", 0.5, 0.8333, 0.2394], ["N", 0.5, 0.3333, 0.2394], ["N", 0.6667, 0.6667, 0.2394], ["N", 0.8333, 1.0, 0.2394], ["N", 0.6667, 0.1667, 0.2394], ["N", 0.8333, 0.5, 0.2394], ["N", 0.0, 0.8333, 0.2394], ["N", 1.0, 0.3333, 0.2394], ["H", 0.3333, 1.0, 0.2615], ["H", 0.1667, 0.1667, 0.2615], ["H", 0.3333, 0.5, 0.2615], ["H", 0.5, 0.8333, 0.2615], ["H", 0.6667, 0.6667, 0.2615], ["H", 0.6667, 0.1667, 0.2615], ["H", 0.8333, 0.5, 0.2615], ["H", 0.0, 0.8333, 0.2615], ["H", 1.0, 0.3333, 0.2615], ["Al", 0.376, 0.4678, 0.7072], ["Al", 0.0194, 0.215, 0.7724], ["Al", 0.2939, 0.3173, 0.7749], ["O", 0.1204, 0.9792, 0.8122], ["Al", 0.4904, 0.3042, 0.7266], ["N", 0.4883, 0.6649, 0.7074], ["O", 0.6895, 0.7385, 0.7496], ["O", 0.4379, 0.269, 0.9111], ["O", 0.1695, 0.6155, 0.702], ["O", 0.824, 0.2312, 0.9628], ["N", 0.5967, 0.7422, 0.8568], ["O", 0.6798, 0.8139, 0.6497], ["Hf", 0.2522, 0.145, 0.8392], ["Al", 0.0514, 0.2023, 0.9238], ["Al", 0.7361, 0.0177, 0.7884], ["Al", 0.6762, 0.2058, 0.9452], ["Al", 0.7725, 0.9004, 0.8444], ["O", 0.9622, 0.5137, 0.9075], ["O", 0.5472, 0.5033, 0.6465], ["O", 0.9041, 0.1681, 0.8033], ["Hf", 0.2212, 0.018, 0.7724], ["N", 0.4076, 0.4127, 0.7445], ["Al", 0.8093, 0.1989, 0.8314], ["N", 0.7206, 0.8626, 0.8066], ["Al", 0.9162, 0.8203, 0.9407], ["O", 0.8611, 0.6616, 0.9587], ["Hf", 0.3957, 0.7696, 0.6867], ["O", 0.5101, 0.2035, 0.6929], ["Al", 0.0011, 0.9138, 0.8896], ["O", 0.6553, 0.3426, 0.7442], ["O", 0.5421, 0.0346, 0.9606], ["N", 0.6543, 0.133, 0.8053], ["Hf", 0.1651, 0.518, 0.9324], ["O", 0.3867, 0.9917, 0.7938], ["Al", 0.5185, 0.3378, 0.6632], ["Al", 0.7355, 0.913, 0.9272], ["O", 0.1843, 0.5094, 0.8405], ["O", 0.9631, 0.9756, 0.6489], ["N", 0.5891, 0.9193, 0.9097], ["O", 0.6828, 0.3446, 0.6497], ["O", 0.0401, 0.8347, 0.6979], ["O", 0.5267, 0.589, 0.9122], ["O", 0.3032, 0.8818, 0.7041], ["Al", 0.0374, 0.5369, 0.8365], ["O", 0.6021, 0.9459, 0.6901], ["O", 0.4825, 0.0239, 0.6511], ["N", 0.1723, 0.8939, 0.6464], ["O", 0.2477, 0.8812, 0.9616], ["O", 0.0712, 0.5686, 0.7989], ["Al", 0.4835, 0.0442, 0.8275], ["O", 0.1278, 0.3321, 0.6486], ["N", 0.2837, 0.6121, 0.7594], ["O", 0.708, 0.1324, 0.7288], ["O", 0.7788, 0.1125, 0.6482], ["Al", 0.9841, 0.6335, 0.9349], ["Al", 0.887, 0.2369, 0.7174], ["O", 0.766, 0.54, 0.6968], ["N", 0.6818, 0.2284, 0.9032], ["O", 0.4853, 0.5645, 0.7977], ["O", 0.839, 0.3504, 0.6978], ["O", 0.1019, 0.352, 0.9004], ["N", 0.547, 0.9139, 0.7602], ["O", 0.1454, 0.162, 0.7589], ["O", 0.3835, 0.7263, 0.8083], ["N", 0.4193, 0.9018, 0.8543], ["Al", 0.1244, 0.755, 0.7179], ["O", 0.4444, 0.1601, 0.8523], ["N", 0.3614, 0.6627, 0.9558], ["O", 0.1389, 0.3243, 0.9544], ["O", 0.0694, 0.7019, 0.8494], ["Hf", 0.4761, 0.615, 0.7564], ["Al", 0.7391, 0.1013, 0.8951], ["Al", 0.1152, 0.2304, 0.6803], ["Hf", 0.6858, 0.9174, 0.7281], ["O", 0.1506, 0.9548, 0.8641], ["O", 0.6648, 0.8034, 0.9591], ["Al", 0.0959, 0.355, 0.8618], ["Hf", 0.673, 0.655, 0.6766], ["Hf", 0.6481, 0.1418, 0.6769], ["N", 0.9851, 0.586, 0.7403], ["N", 0.1895, 0.1253, 0.695], ["N", 0.0551, 0.557, 0.96], ["N", 0.3607, 0.9936, 0.9084], ["Al", 0.5511, 0.8726, 0.8707], ["O", 0.3698, 0.2036, 0.6465], ["O", 0.9284, 0.7185, 0.8008], ["O", 0.7364, 0.5087, 0.8787], ["N", 0.9112, 0.3631, 0.8534], ["O", 0.3312, 0.2186, 0.7998], ["N", 0.3131, 0.6509, 0.6521], ["O", 0.4007, 0.1382, 0.7471], ["Al", 0.1214, 0.5208, 0.7373], ["O", 0.9963, 0.5002, 0.651], ["O", 0.259, 0.7025, 0.9065], ["Al", 0.0205, 0.8204, 0.8332], ["Hf", 0.013, 0.9974, 0.7187], ["N", 0.8597, 0.0216, 0.7565], ["Al", 0.4908, 0.1682, 0.8913], ["O", 0.008, 0.3333, 0.745], ["Al", 0.5362, 0.7152, 0.8184], ["O", 0.8028, 0.8567, 0.6978], ["O", 0.4975, 0.4845, 0.9632], ["Al", 0.3632, 0.8081, 0.7757], ["N", 0.8172, 0.8249, 0.9092], ["Al", 0.8427, 0.5023, 0.6647], ["Al", 0.8178, 0.9831, 0.6667], ["O", 0.6261, 0.3221, 0.9606], ["Al", 0.2301, 0.5448, 0.7999], ["O", 0.1036, 0.0843, 0.909], ["Al", 0.0307, 0.6759, 0.7756], ["O", 0.0057, 0.9758, 0.9608], ["Hf", 0.2424, 0.8318, 0.8778], ["N", 0.8456, 0.6665, 0.65], ["N", 0.0554, 0.8166, 0.9174], ["O", 0.2063, 0.813, 0.7628], ["Al", 0.1533, 0.5017, 0.6675], ["O", 0.8977, 0.8492, 0.8545], ["O", 0.3314, 0.1823, 0.9631], ["Hf", 0.2944, 0.0311, 0.6762], ["N", 0.0294, 0.8889, 0.7533], ["Hf", 0.5688, 0.1227, 0.7626], ["Hf", 0.6761, 0.6479, 0.885], ["Hf", 0.4069, 0.8644, 0.9358], ["Al", 0.5095, 0.6359, 0.9468], ["Al", 0.8108, 0.46, 0.7248], ["N", 0.7494, 0.0457, 0.8583], ["O", 0.4945, 0.4154, 0.695], ["Hf", 0.8492, 0.8317, 0.7757], ["Al", 0.4783, 0.3299, 0.9463], ["N", 0.9321, 0.1281, 0.6958], ["O", 0.8636, 0.0953, 0.9198], ["O", 0.1529, 0.2378, 0.8514], ["Hf", 0.2239, 0.0184, 0.9339], ["Al", 0.8187, 0.4075, 0.8853], ["O", 0.1768, 0.3646, 0.7904], ["O", 0.201, 0.4053, 0.6974], ["Al", 0.9995, 0.8352, 0.6601]]}, "structure_after_r2scan": {"lattice_angstrom": [[9.567, 5.524, 0.0], [-9.567, 5.524, 0.0], [0.0, 0.0, 46.07]], "sites_fractional": [["Ga", 0.0001, 0.5011, 0.6091], ["Ga", 0.1679, 0.8379, 0.6088], ["Ga", 0.9957, 0.9951, 0.6081], ["Ga", 0.1611, 0.3305, 0.6091], ["Ga", 0.3301, 0.6645, 0.6121], ["Ga", 0.3329, 0.1655, 0.6075], ["Ga", 0.5016, 0.5002, 0.6076], ["Ga", 0.6637, 0.8281, 0.6094], ["Ga", 0.4943, 0.0, 0.6101], ["Ga", 0.667, 0.3332, 0.6069], ["Ga", 0.8313, 0.6661, 0.609], ["Ga", 0.8264, 0.1607, 0.6091], ["N", 0.1659, 0.6672, 0.5956], ["N", 0.335, 0.002, 0.5936], ["N", 0.1634, 0.1646, 0.5959], ["N", 0.3311, 0.4973, 0.5961], ["N", 0.4976, 0.8328, 0.5971], ["N", 0.501, 0.3335, 0.594], ["N", 0.6658, 0.6662, 0.5941], ["N", 0.8295, 0.9972, 0.595], ["N", 0.663, 0.1647, 0.5953], ["N", 0.8335, 0.4993, 0.595], ["N", 0.9966, 0.8313, 0.5938], ["N", 0.9935, 0.3303, 0.5955], ["Ga", 0.167, 0.6671, 0.5533], ["Ga", 0.3338, 0.0, 0.5522], ["Ga", 0.166, 0.1664, 0.5529], ["Ga", 0.3331, 0.5003, 0.5533], ["Ga", 0.4993, 0.8332, 0.5538], ["Ga", 0.5003, 0.3336, 0.5521], ["Ga", 0.6673, 0.6672, 0.5524], ["Ga", 0.8327, 0.9994, 0.5528], ["Ga", 0.6658, 0.1658, 0.5527], ["Ga", 0.8341, 0.5007, 0.5526], ["Ga", 0.9997, 0.833, 0.5524], ["Ga", 0.9988, 0.333, 0.553], ["N", 0.0, 0.5, 0.5388], ["N", 0.1667, 0.8333, 0.5388], ["N", 0.0, 0.0, 0.5388], ["N", 0.1667, 0.3333, 0.5388], ["N", 0.3333, 0.6667, 0.5388], ["N", 0.3333, 0.1667, 0.5388], ["N", 0.5, 0.5, 0.5388], ["N", 0.6667, 0.8333, 0.5388], ["N", 0.5, 0.0, 0.5388], ["N", 0.6667, 0.3333, 0.5388], ["N", 0.8333, 0.6667, 0.5388], ["N", 0.8333, 0.1667, 0.5388], ["Ga", 0.0, 0.5, 0.4963], ["Ga", 0.1667, 0.8333, 0.4963], ["Ga", 0.0, 0.0, 0.4963], ["Ga", 0.1667, 0.3333, 0.4963], ["Ga", 0.3333, 0.6667, 0.4963], ["Ga", 0.3333, 0.1667, 0.4963], ["Ga", 0.5, 0.5, 0.4963], ["Ga", 0.6667, 0.8333, 0.4963], ["Ga", 0.5, 0.0, 0.4963], ["Ga", 0.6667, 0.3333, 0.4963], ["Ga", 0.8333, 0.6667, 0.4963], ["Ga", 0.8333, 0.1667, 0.4963], ["N", 0.1667, 0.6667, 0.4824], ["N", 0.3333, 1.0, 0.4824], ["N", 0.1667, 0.1667, 0.4824], ["N", 0.3333, 0.5, 0.4824], ["N", 0.5, 0.8333, 0.4824], ["N", 0.5, 0.3333, 0.4824], ["N", 0.6667, 0.6667, 0.4824], ["N", 0.8333, 1.0, 0.4824], ["N", 0.6667, 0.1667, 0.4824], ["N", 0.8333, 0.5, 0.4824], ["N", 0.0, 0.8333, 0.4824], ["N", 1.0, 0.3333, 0.4824], ["Ga", 0.1667, 0.6667, 0.4399], ["Ga", 0.3333, 1.0, 0.4399], ["Ga", 0.1667, 0.1667, 0.4399], ["Ga", 0.3333, 0.5, 0.4399], ["Ga", 0.5, 0.8333, 0.4399], ["Ga", 0.5, 0.3333, 0.4399], ["Ga", 0.6667, 0.6667, 0.4399], ["Ga", 0.8333, 1.0, 0.4399], ["Ga", 0.6667, 0.1667, 0.4399], ["Ga", 0.8333, 0.5, 0.4399], ["Ga", 0.0, 0.8333, 0.4399], ["Ga", 1.0, 0.3333, 0.4399], ["N", 0.0, 0.5, 0.426], ["N", 0.1667, 0.8333, 0.426], ["N", 0.0, 0.0, 0.426], ["N", 0.1667, 0.3333, 0.426], ["N", 0.3333, 0.6667, 0.426], ["N", 0.3333, 0.1667, 0.426], ["N", 0.5, 0.5, 0.426], ["N", 0.6667, 0.8333, 0.426], ["N", 0.5, 0.0, 0.426], ["N", 0.6667, 0.3333, 0.426], ["N", 0.8333, 0.6667, 0.426], ["N", 0.8333, 0.1667, 0.426], ["Ga", 0.0, 0.5, 0.3835], ["Ga", 0.1667, 0.8333, 0.3835], ["Ga", 0.0, 0.0, 0.3835], ["Ga", 0.1667, 0.3333, 0.3835], ["Ga", 0.3333, 0.6667, 0.3835], ["Ga", 0.3333, 0.1667, 0.3835], ["Ga", 0.5, 0.5, 0.3835], ["Ga", 0.6667, 0.8333, 0.3835], ["Ga", 0.5, 0.0, 0.3835], ["Ga", 0.6667, 0.3333, 0.3835], ["Ga", 0.8333, 0.6667, 0.3835], ["Ga", 0.8333, 0.1667, 0.3835], ["N", 0.1667, 0.6667, 0.3696], ["N", 0.3333, 1.0, 0.3696], ["N", 0.1667, 0.1667, 0.3696], ["N", 0.3333, 0.5, 0.3696], ["N", 0.5, 0.8333, 0.3696], ["N", 0.5, 0.3333, 0.3696], ["N", 0.6667, 0.6667, 0.3696], ["N", 0.8333, 1.0, 0.3696], ["N", 0.6667, 0.1667, 0.3696], ["N", 0.8333, 0.5, 0.3696], ["N", 0.0, 0.8333, 0.3696], ["N", 1.0, 0.3333, 0.3696], ["H", 0.3333, 1.0, 0.3475], ["H", 0.1667, 0.1667, 0.3475], ["H", 0.3333, 0.5, 0.3475], ["H", 0.5, 0.8333, 0.3475], ["H", 0.6667, 0.6667, 0.3475], ["H", 0.6667, 0.1667, 0.3475], ["H", 0.8333, 0.5, 0.3475], ["H", 0.0, 0.8333, 0.3475], ["H", 1.0, 0.3333, 0.3475], ["Ga", 0.0067, 0.5047, 0.9983], ["Ga", 0.178, 0.8355, 1.0], ["Ga", 0.0006, 0.9968, 0.0005], ["Ga", 0.1614, 0.329, 0.9965], ["Ga", 0.3335, 0.6637, 0.9975], ["Ga", 0.3315, 0.1663, 0.0034], ["Ga", 0.4988, 0.4963, 0.0037], ["Ga", 0.668, 0.8335, 0.0002], ["Ga", 0.5055, 0.0066, 0.0012], ["Ga", 0.6655, 0.3337, 0.0012], ["Ga", 0.8379, 0.6628, 0.9999], ["Ga", 0.8344, 0.1776, 0.9992], ["N", 0.1749, 0.6705, 0.0145], ["N", 0.3385, 0.0038, 0.0153], ["N", 0.1628, 0.1668, 0.0138], ["N", 0.329, 0.4953, 0.0131], ["N", 0.5012, 0.8339, 0.0129], ["N", 0.5002, 0.3323, 0.0159], ["N", 0.671, 0.6671, 0.0136], ["N", 0.8339, 0.0038, 0.0121], ["N", 0.6674, 0.1702, 0.0155], ["N", 0.8352, 0.4976, 0.0135], ["N", 0.005, 0.8308, 0.0136], ["N", 0.0047, 0.3376, 0.0135], ["Ga", 0.1681, 0.6673, 0.0561], ["Ga", 0.334, 0.9999, 0.057], ["Ga", 0.1656, 0.1679, 0.0563], ["Ga", 0.3307, 0.4991, 0.0558], ["Ga", 0.4992, 0.8328, 0.0558], ["Ga", 0.5006, 0.333, 0.0575], ["Ga", 0.6682, 0.6673, 0.0564], ["Ga", 0.8334, 0.0013, 0.0556], ["Ga", 0.6668, 0.1671, 0.057], ["Ga", 0.8343, 0.4996, 0.056], ["Ga", 0.0013, 0.8328, 0.0561], ["Ga", 0.0014, 0.3345, 0.0556], ["N", 0.0, 0.5, 0.0703], ["N", 0.1667, 0.8333, 0.0703], ["N", 0.0, 0.0, 0.0703], ["N", 0.1667, 0.3333, 0.0703], ["N", 0.3333, 0.6667, 0.0703], ["N", 0.3333, 0.1667, 0.0703], ["N", 0.5, 0.5, 0.0703], ["N", 0.6667, 0.8333, 0.0703], ["N", 0.5, 0.0, 0.0703], ["N", 0.6667, 0.3333, 0.0703], ["N", 0.8333, 0.6667, 0.0703], ["N", 0.8333, 0.1667, 0.0703], ["Ga", 0.0, 0.5, 0.1127], ["Ga", 0.1667, 0.8333, 0.1127], ["Ga", 0.0, 0.0, 0.1127], ["Ga", 0.1667, 0.3333, 0.1127], ["Ga", 0.3333, 0.6667, 0.1127], ["Ga", 0.3333, 0.1667, 0.1127], ["Ga", 0.5, 0.5, 0.1127], ["Ga", 0.6667, 0.8333, 0.1127], ["Ga", 0.5, 0.0, 0.1127], ["Ga", 0.6667, 0.3333, 0.1127], ["Ga", 0.8333, 0.6667, 0.1127], ["Ga", 0.8333, 0.1667, 0.1127], ["N", 0.1667, 0.6667, 0.1266], ["N", 0.3333, 1.0, 0.1266], ["N", 0.1667, 0.1667, 0.1266], ["N", 0.3333, 0.5, 0.1266], ["N", 0.5, 0.8333, 0.1266], ["N", 0.5, 0.3333, 0.1266], ["N", 0.6667, 0.6667, 0.1266], ["N", 0.8333, 1.0, 0.1266], ["N", 0.6667, 0.1667, 0.1266], ["N", 0.8333, 0.5, 0.1266], ["N", 0.0, 0.8333, 0.1266], ["N", 1.0, 0.3333, 0.1266], ["Ga", 0.1667, 0.6667, 0.1691], ["Ga", 0.3333, 1.0, 0.1691], ["Ga", 0.1667, 0.1667, 0.1691], ["Ga", 0.3333, 0.5, 0.1691], ["Ga", 0.5, 0.8333, 0.1691], ["Ga", 0.5, 0.3333, 0.1691], ["Ga", 0.6667, 0.6667, 0.1691], ["Ga", 0.8333, 1.0, 0.1691], ["Ga", 0.6667, 0.1667, 0.1691], ["Ga", 0.8333, 0.5, 0.1691], ["Ga", 0.0, 0.8333, 0.1691], ["Ga", 1.0, 0.3333, 0.1691], ["N", 0.0, 0.5, 0.183], ["N", 0.1667, 0.8333, 0.183], ["N", 0.0, 0.0, 0.183], ["N", 0.1667, 0.3333, 0.183], ["N", 0.3333, 0.6667, 0.183], ["N", 0.3333, 0.1667, 0.183], ["N", 0.5, 0.5, 0.183], ["N", 0.6667, 0.8333, 0.183], ["N", 0.5, 0.0, 0.183], ["N", 0.6667, 0.3333, 0.183], ["N", 0.8333, 0.6667, 0.183], ["N", 0.8333, 0.1667, 0.183], ["Ga", 0.0, 0.5, 0.2255], ["Ga", 0.1667, 0.8333, 0.2255], ["Ga", 0.0, 0.0, 0.2255], ["Ga", 0.1667, 0.3333, 0.2255], ["Ga", 0.3333, 0.6667, 0.2255], ["Ga", 0.3333, 0.1667, 0.2255], ["Ga", 0.5, 0.5, 0.2255], ["Ga", 0.6667, 0.8333, 0.2255], ["Ga", 0.5, 0.0, 0.2255], ["Ga", 0.6667, 0.3333, 0.2255], ["Ga", 0.8333, 0.6667, 0.2255], ["Ga", 0.8333, 0.1667, 0.2255], ["N", 0.1667, 0.6667, 0.2394], ["N", 0.3333, 1.0, 0.2394], ["N", 0.1667, 0.1667, 0.2394], ["N", 0.3333, 0.5, 0.2394], ["N", 0.5, 0.8333, 0.2394], ["N", 0.5, 0.3333, 0.2394], ["N", 0.6667, 0.6667, 0.2394], ["N", 0.8333, 1.0, 0.2394], ["N", 0.6667, 0.1667, 0.2394], ["N", 0.8333, 0.5, 0.2394], ["N", 0.0, 0.8333, 0.2394], ["N", 1.0, 0.3333, 0.2394], ["H", 0.3333, 1.0, 0.2615], ["H", 0.1667, 0.1667, 0.2615], ["H", 0.3333, 0.5, 0.2615], ["H", 0.5, 0.8333, 0.2615], ["H", 0.6667, 0.6667, 0.2615], ["H", 0.6667, 0.1667, 0.2615], ["H", 0.8333, 0.5, 0.2615], ["H", 0.0, 0.8333, 0.2615], ["H", 1.0, 0.3333, 0.2615], ["Al", 0.3704, 0.4607, 0.7078], ["Al", 0.0132, 0.2095, 0.7726], ["Al", 0.2873, 0.3112, 0.7758], ["O", 0.1156, 0.9724, 0.8127], ["Al", 0.4838, 0.2983, 0.7272], ["N", 0.4843, 0.6572, 0.7076], ["O", 0.6835, 0.7338, 0.75], ["O", 0.4274, 0.2587, 0.9118], ["O", 0.1636, 0.6097, 0.7025], ["O", 0.8217, 0.2309, 0.9628], ["N", 0.592, 0.7383, 0.8569], ["O", 0.6764, 0.8099, 0.6497], ["Hf", 0.2448, 0.1392, 0.8398], ["Al", 0.0453, 0.1984, 0.9241], ["Al", 0.7314, 0.0135, 0.7884], ["Al", 0.6726, 0.2025, 0.9453], ["Al", 0.7661, 0.8958, 0.8445], ["O", 0.9574, 0.5099, 0.9077], ["O", 0.5433, 0.4995, 0.6469], ["O", 0.8986, 0.1631, 0.8035], ["Hf", 0.2159, 0.0124, 0.7731], ["N", 0.4011, 0.4055, 0.745], ["Al", 0.8023, 0.1933, 0.8314], ["N", 0.7141, 0.8578, 0.8066], ["Al", 0.9143, 0.8192, 0.9408], ["O", 0.8584, 0.6605, 0.9588], ["Hf", 0.3858, 0.7597, 0.6878], ["O", 0.5053, 0.1976, 0.6931], ["Al", 0.9965, 0.9104, 0.8898], ["O", 0.6497, 0.3371, 0.7443], ["O", 0.5394, 0.0318, 0.9606], ["N", 0.6482, 0.1274, 0.8052], ["Hf", 0.1581, 0.5134, 0.9322], ["O", 0.3806, 0.986, 0.7939], ["Al", 0.5146, 0.3333, 0.6636], ["Al", 0.7293, 0.9078, 0.9272], ["O", 0.1766, 0.5034, 0.8406], ["O", 0.9586, 0.9688, 0.6486], ["N", 0.584, 0.9153, 0.9095], ["O", 0.6786, 0.3414, 0.6498], ["O", 0.0337, 0.8292, 0.6983], ["O", 0.5251, 0.5862, 0.912], ["O", 0.2962, 0.8766, 0.7046], ["Al", 0.0304, 0.5322, 0.8366], ["O", 0.5884, 0.9381, 0.6909], ["O", 0.4809, 0.0243, 0.6504], ["N", 0.1698, 0.8901, 0.6467], ["O", 0.2454, 0.8812, 0.9616], ["O", 0.0661, 0.5663, 0.7991], ["Al", 0.4772, 0.0402, 0.8276], ["O", 0.1247, 0.3276, 0.6486], ["N", 0.2783, 0.607, 0.7596], ["O", 0.704, 0.128, 0.729], ["O", 0.7732, 0.1061, 0.6482], ["Al", 0.9797, 0.6311, 0.9348], ["Al", 0.8822, 0.2332, 0.7173], ["O", 0.7607, 0.5363, 0.6971], ["N", 0.6767, 0.2244, 0.9033], ["O", 0.483, 0.5583, 0.7981], ["O", 0.8343, 0.3476, 0.6977], ["O", 0.0945, 0.3462, 0.9004], ["N", 0.5398, 0.9079, 0.76], ["O", 0.1392, 0.1557, 0.7597], ["O", 0.3793, 0.7196, 0.808], ["N", 0.4126, 0.8969, 0.8543], ["Al", 0.1185, 0.7523, 0.719], ["O", 0.439, 0.1562, 0.8525], ["N", 0.3568, 0.6578, 0.9557], ["O", 0.1338, 0.3206, 0.9546], ["O", 0.0626, 0.6968, 0.8497], ["Hf", 0.4699, 0.6078, 0.7571], ["Al", 0.7339, 0.0968, 0.8952], ["Al", 0.1104, 0.2261, 0.6805], ["Hf", 0.678, 0.9121, 0.7284], ["O", 0.1451, 0.9503, 0.8645], ["O", 0.659, 0.7993, 0.9591], ["Al", 0.0873, 0.3485, 0.8618], ["Hf", 0.6673, 0.6502, 0.6773], ["Hf", 0.6415, 0.1343, 0.6771], ["N", 0.9794, 0.5815, 0.7407], ["N", 0.1826, 0.119, 0.6951], ["N", 0.0522, 0.5562, 0.96], ["N", 0.3565, 0.9882, 0.9084], ["Al", 0.5455, 0.869, 0.8705], ["O", 0.3662, 0.2, 0.6467], ["O", 0.9219, 0.7139, 0.8013], ["O", 0.7319, 0.505, 0.8787], ["N", 0.9039, 0.3578, 0.8534], ["O", 0.3248, 0.213, 0.8006], ["N", 0.3084, 0.6465, 0.6523], ["O", 0.3948, 0.1328, 0.7475], ["Al", 0.1145, 0.5159, 0.7379], ["O", 0.9917, 0.4936, 0.651], ["O", 0.2539, 0.6981, 0.9066], ["Al", 0.0137, 0.8146, 0.8336], ["Hf", 0.0062, 0.991, 0.7191], ["N", 0.855, 0.0164, 0.7565], ["Al", 0.4853, 0.1627, 0.8915], ["O", 0.0021, 0.328, 0.745], ["Al", 0.5313, 0.709, 0.8186], ["O", 0.7967, 0.8526, 0.6977], ["O", 0.4933, 0.4806, 0.9632], ["Al", 0.357, 0.8016, 0.7756], ["N", 0.8137, 0.822, 0.9094], ["Al", 0.8387, 0.4963, 0.6655], ["Al", 0.8162, 0.9788, 0.6665], ["O", 0.6219, 0.3187, 0.9606], ["Al", 0.223, 0.5398, 0.8002], ["O", 0.0986, 0.0815, 0.909], ["Al", 0.0238, 0.673, 0.7759], ["O", 0.0041, 0.974, 0.9609], ["Hf", 0.237, 0.827, 0.8779], ["N", 0.843, 0.6611, 0.6501], ["N", 0.0515, 0.8137, 0.9173], ["O", 0.2007, 0.8076, 0.7627], ["Al", 0.1483, 0.4959, 0.6677], ["O", 0.8912, 0.8439, 0.8548], ["O", 0.3275, 0.1799, 0.9635], ["Hf", 0.2899, 0.0273, 0.6767], ["N", 0.0235, 0.8805, 0.7536], ["Hf", 0.5631, 0.1174, 0.7628], ["Hf", 0.6744, 0.6465, 0.8849], ["Hf", 0.4029, 0.8608, 0.9357], ["Al", 0.5048, 0.6312, 0.9466], ["Al", 0.8054, 0.4558, 0.7252], ["N", 0.7422, 0.0407, 0.8583], ["O", 0.4883, 0.4081, 0.6955], ["Hf", 0.8432, 0.8273, 0.7761], ["Al", 0.4739, 0.3259, 0.9465], ["N", 0.927, 0.124, 0.6955], ["O", 0.8577, 0.0905, 0.92], ["O", 0.1425, 0.2301, 0.8512], ["Hf", 0.2223, 0.0186, 0.9338], ["Al", 0.8139, 0.4036, 0.8855], ["O", 0.1706, 0.3605, 0.7904], ["O", 0.1969, 0.4002, 0.6973], ["Al", 0.9963, 0.8295, 0.6604]]}, "definitions": "The barrier for holes is the channel's valence edge less the insulator's, and that for electrons is the insulator's conduction edge less the channel's. By our own rule, the glass's valence edge passes over one filled level for every 20 anions, which in oxides usually puts it 0.2 to 0.7 eV under the highest, and with nitrogen can put it further. Its conduction edge passes over up to as many empty levels that are spread over fewer than ten atoms.", "run_times": ["r²SCAN and HSE06 on the channel's crystal (4 atoms): 11 s on 16 vCPUs (Intel Xeon).", "melt, quench and vibrations of the glass with PET-MAD, 6 runs (122 atoms): 1,788 to 2,610 s each on 4 vCPUs (AMD EPYC, Intel Xeon).", "r²SCAN relaxation of the glass in the DFT code, 6 runs (122 atoms): 153 to 693 s each on 16 vCPUs (AMD EPYC).", "levels of the glass in the DFT code, once with HSE06 and twice with dielectric-dependent PBE0, 6 runs (122 atoms): 315 to 506 s each on 16 vCPUs (AMD EPYC).", "melt and quench of the insulator on the channel with PET-MAD, 10 runs (305 atoms): 1,012 to 1,659 s each on 16 vCPUs (AMD EPYC, Intel Xeon).", "r²SCAN relaxation of the stack in the DFT code, 10 runs (395 atoms): 404 to 1,120 s each on 16 vCPUs (Intel Xeon)."]}